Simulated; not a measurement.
{"formula": "Nb2Se3", "space_group": "P2_1/m", "property": "Bader charges", "method": {"name": "r²SCAN+rVV10, with Bader's analysis of the density", "program": "our DFT code", "known_error": "In our tests on over 100 crystals, our DFT code's and VASP's mean charges of an element differed by 0.01 e in the median, and by about 0.3 e at most, in perchlorates, where our DFT code's match a calculation with all the electrons."}, "notes": ["Sites are numbered by element in the order of the structure's list, and are given only where an element's atoms differ by 0.05 e or more.", "A Bader charge is not an oxidation state: in a salt it's usually smaller, and in an alloy it also counts how the atoms share the space.", "Our own script averages the atoms' charges, and gives any maximum of the density on a bond between two like atoms of a non-metal or metalloid to those atoms.", "Electrons between the atoms, as in an electride, count as an atom's unless the density has a maximum there.", "The remaining notes are on the crystal's structure and ground state.", "A crystal with this formula and space group has been made, but this one began from another, predicted structure, and needn't have the same arrangement of atoms."], "caution": "The crystal's structure or ground state is in some doubt; see the notes after the results.", "values": {"mean_charges_e": {"Nb": 1.3, "Se": -0.87}, "charges_of_unlike_sites_e": {"Nb1": 1.24, "Nb2": 1.36, "Se1": -0.93, "Se2": -0.82, "Se3": -0.85}, "mean_basin_volumes_Å3": {"Nb": 14.7, "Se": 26.8}}, "structure": {"cell": {"a": 7.589, "b": 3.413, "c": 8.839, "beta": 106.26}, "sites": [["Nb", "2e", 0.0323, 0.25, 0.3832], ["Nb", "2e", 0.6259, 0.25, 0.1277], ["Se", "2e", 0.0944, 0.25, 0.8507], ["Se", "2e", 0.6136, 0.25, 0.836], ["Se", "2e", 0.7278, 0.25, 0.4602]], "relaxed_in": "r²SCAN+rVV10", "starting_structure": "a calculated one from the Alexandria database"}, "ground_state": {"method": "r²SCAN+rVV10", "program": "our DFT code", "energy_above_hull_meV_per_atom": 81, "magnetic_order": "ferromagnetic", "kind_of_order_is_decided_in_this_method": false}, "notes_on_the_results": {"notes": ["The remaining notes are on the crystal's structure and ground state.", "Another structure of this formula, a measured one (COD 2107255) in space group P2_1/m too but with its atoms arranged differently, lies 52 meV per atom below the crystal.", "The magnetic order is undecided, since the lowest states are too close to rank with confidence. DFT often gives a metal weak moments that the real one lacks, so this one's may not be real."]}, "run_times": {"this_property": ["Our DFT code, r²SCAN+rVV10 single point with Bader charges (10 atoms, 384 k-points, spin-polarised): 54 s on 16 vCPUs (AMD EPYC)."]}}